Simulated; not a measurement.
{"formula": "HgZn3Te4", "space_group": "Pmn2_1", "property": "point defect", "of": {"defect": "Hg on Zn's site", "site": ["Zn", "4b", 0.2496, 0.335, 0.4935]}, "method": {"name": "HSE06 supercell at one k-point, with the atoms held where r²SCAN+rVV10 left them after a search in PBEsol, and corrected for its size", "program": "VASP 6.6.1, with our DFT code for the band gap and the permittivities, and pydefect 0.10.1 for the correction", "known_error": "This sort of defect wasn't checked systematically, but donors' levels deeper than 0.1 eV were 0.3 eV from measured ones on average, and anion vacancies' 0.5 eV."}, "notes": ["Charges from +2 to −2 were calculated, in a supercell of 48 atoms whose images lie 10.4 Å apart. There, at one mean-value k-point, away from Γ, VASP relaxed 15 defect structures with PBEsol, and then, with r²SCAN+rVV10, the best at each charge that the defect held. A relaxation stops, often at its first step in the second functional, once it is predicted to gain under 4 meV more in the first or 8 meV in the second, and that gain is counted. One that runs out of steps may have up to 50 meV left. The size correction (after Kumagai and Oba) uses a static permittivity of 11.6 to 12.3 by axis. Of two sites it is on the one that is lowest at a charge of 0, by 0.04 eV in PBEsol. Its other charges were started only there, and on another site its levels may differ.", "An electron that might trap itself beside it wasn't sought. Only the nearest neighbours are listed, so longer bonds may be left out.", "The remaining notes are on the crystal's structure and ground state.", "Without spin–orbit coupling, a narrow gap in r²SCAN+rVV10 of a compound of Sb, Te, Hg or Tl can be too wide as well as too narrow.", "With spin–orbit coupling a gap in r²SCAN+rVV10 is usually too narrow, so it needn't be nearer the real one than the gap without."], "values": {"host_band_gap_eV": 1.64, "stable_charges": [0], "transition_levels": []}, "structure": {"cell": {"a": 8.719, "b": 7.549, "c": 7.193}, "sites": [["Hg", "2a", 0, 0.1658, 0], ["Zn", "2a", 0, 0.8273, 0.4953], ["Zn", "4b", 0.2496, 0.335, 0.4935], ["Te", "2a", 0, 0.1617, 0.3906], ["Te", "2a", 0, 0.8155, 0.8617], ["Te", "4b", 0.2388, 0.6594, 0.3604]], "relaxed_in": "r²SCAN+rVV10", "starting_structure": "a calculated one from the Alexandria database"}, "ground_state": {"method": "r²SCAN+rVV10", "program": "our DFT code", "energy_above_hull_meV_per_atom": 9, "magnetic_order": "none"}, "notes_on_the_results": {"notes": ["VASP then ran HSE06 on one of the defect's structures and on the perfect cell, with the atoms held. Those are the states that were stable in r²SCAN or might become so, and the hybrid hasn't tested any other charge. The valence-band top is the perfect cell's highest level, moved by r²SCAN's step from its k-point to the true top, and the gap of 1.6 eV is HSE06's by our DFT code. These values leave out spin–orbit coupling, which narrows the ground state's gap by 0.25 eV.", "The defect is neutral at every Fermi level, with no level found in the gap. No positive state was found to be stable in the gap. No negative state was found to be stable in the gap.", "Counting from the valence-band top, the study from r²SCAN+rVV10's energies, in the same gap, has no level in the gap.", "At a charge of 0, it has 4 Te at 2.79 Å, where Zn had 4 Te at 2.64 Å."]}, "run_times": {"this_property": ["Our DFT code, r²SCAN single point, 2 runs (16 atoms): 12 s (24 k-points) and 52 s (96 k-points) on 4 vCPUs.", "Our DFT code, r²SCAN single point with band energies (16 atoms, 24 k-points, bands at 54 k-points): 18 s on 16 vCPUs (AMD EPYC).", "Our DFT code, r²SCAN single point with band energies, 2 runs (16 atoms): 21 s (54 k-points, bands at 4 k-points) and 34 s (24 k-points, bands at 9 k-points) on 4 vCPUs.", "Our DFT code, HSE06 single point with band energies (16 atoms, 36 k-points, bands at 2 k-points): 2.8 min on 32 vCPUs (AMD EPYC).", "Our DFT code, r²SCAN DFPT Γ-point phonons, permittivity and Born charges with their ground state (16 atoms, 48 k-points, 180-point k-mesh for the density and further k-points of its own for the field's response): 13 min on 16 vCPUs (Intel Xeon).", "pydefect, finite-size charge corrections, 12 runs: 2 to 3 s each on 4 vCPUs (AMD EPYC), summing to 31 s.", "Its runs, timed or not, include those on the perfect crystal, and the semilocal search for the defect's structures."]}}